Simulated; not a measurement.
{"formula": "Y2ScAlS6", "space_group": "R3", "property": "elastic stiffness", "method": {"name": "r²SCAN, from the stresses under strains of about 1% with the atoms relaxed, at 0 K", "program": "dft", "known_error": "In our tests of r²SCAN on semiconductors and insulators without moments, the bulk modulus was typically 6% from the measured one (167 crystals), and the shear modulus 4%, mostly too high (57)."}, "notes": ["The constants are the independent ones, in Voigt's notation, with x along a and y in the plane of a and b.", "The first three moduli are a polycrystal's, as Hill's means of Reuss's and Voigt's bounds, and they give the sound speeds and the Debye temperature. The hydrostatic bulk modulus is a single crystal's, in the limit of zero pressure. The minimum conductivity is Cahill's estimate of what vibrations alone would carry in the same solid fully disordered, at high temperature, and isn't the crystal's.", "An elastically stable crystal can still have unstable vibrations.", "The remaining notes are on the crystal's structure and ground state.", "The gap in r²SCAN is typically 20 to 30% too narrow, by our tests."], "values": {"bulk_modulus_GPa": 78.6, "shear_modulus_GPa": 31.9, "young_modulus_GPa": 84.3, "poisson_ratio": 0.32, "elastically_stable": true, "elastic_constants_GPa": {"C11": 132, "C12": 73.5, "C13": 52.2, "C33": 101, "C44": 35.0, "C14": -0.4, "C15": -4.8}, "density_g_per_cm3": 3.36, "hydrostatic_bulk_modulus_GPa": 77.1, "bulk_modulus_bounds_GPa": [77.1, 80.2], "shear_modulus_bounds_GPa": [31.4, 32.4], "universal_anisotropy_index": 0.2, "bulk_over_shear_modulus": 2.46, "young_moduli_along_x_y_z_GPa": [83.5, 83.5, 74.5], "linear_compressibilities_along_x_y_z_per_TPa": [3.18, 3.18, 6.61], "longitudinal_sound_speed_km_per_s": 6.0, "transverse_sound_speed_km_per_s": 3.08, "mean_sound_speed_km_per_s": 3.45, "debye_temperature_K": 368, "minimum_lattice_thermal_conductivity_W_per_m_K": 0.87}, "structure": {"cell": {"a": 6.606, "c": 17.335}, "sites": [["Y", "3a", 0, 0, 0], ["Y", "3a", 0, 0, 0.5003], ["Sc", "3a", 0, 0, 0.205], ["Al", "3a", 0, 0, 0.7044], ["S", "9b", 0.0498, 0.3355, 0.7756], ["S", "9b", 0.0605, 0.705, 0.2804]], "relaxed_in": "r²SCAN", "starting_structure": "a calculated one from the Alexandria database"}, "ground_state": {"method": "r²SCAN", "program": "dft", "energy_above_hull_meV_per_atom": 87, "magnetic_order": "none"}, "run_times": {"this_property": ["r²SCAN relaxation in a fixed cell for the elastic constants, 5 runs (10 atoms, 98 k-points): from 13 s (3 steps) to 26 s (5 steps) on 16 vCPUs, summing to 1.8 min."]}}